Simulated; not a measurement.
{"formula": "CsSnPS4", "space_group": "Pnma", "property": "Seebeck coefficient against doping and temperature", "of": {"carriers": "holes"}, "method": {"name": "Boltzmann equation at a constant relaxation time, on r²SCAN's bands with spin–orbit coupling and without rVV10", "program": "The DFT code and BoltzTraP2 26.3.1", "known_error": "In our only tests with gaps over 1 eV in r²SCAN, on three oxides and TiCoSb, whose gaps reach 2.2 eV, it fell short of all 14 measured coefficients, typically by a third. Our checks add no k-points between the lines that a note describes, so a value can occasionally be off by several times what they show, above all where many bands cross near an edge, as in a supercell."}, "notes": ["Each mass is that of one parabolic band with as many holes and the same conductivity or Seebeck coefficient.", "While one sign of carrier conducts, the coefficient depends on how the relaxation time changes with energy, and not on its length. The second set of values has scattering in proportion to the density of states, which in doped crystals missed measurements by more, nearly always falling short, and sometimes had the wrong sign.", "The highest power factor is sought among the dopings of 10¹⁷ to 10²¹ per cm³ that give the coefficient the carriers' own sign, and leave the Fermi level within 0.5 eV of the gap.", "Doping only moves the Fermi level in the static crystal's bands, which is crude at 10²¹ per cm³. Phonon drag and polarons are left out, and whether the crystal can be so doped or so heated isn't calculated.", "The remaining notes are on the crystal's structure and ground state.", "The gap in r²SCAN+rVV10 is typically 20 to 30% too narrow, by our tests."], "caution": "Some of these results are doubtful; see the notes after them.", "structure": {"cell": {"a": 18.311, "b": 6.667, "c": 6.194}, "sites": [["Cs", "4c", 0.204, 0.25, 0.1156], ["Sn", "4c", 0.5009, 0.25, 0.7867], ["P", "4c", 0.4043, 0.25, 0.3093], ["S", "4c", 0.0169, 0.25, 0.1445], ["S", "4c", 0.3522, 0.25, 0.5955], ["S", "8d", 0.1217, 0.4992, 0.6351]], "relaxed_in": "r²SCAN+rVV10", "starting_structure": "a calculated one from the Materials Project"}, "values": {"net_doping_per_cm3": [1e+18, 1e+19, 1e+20, 1e+21], "seebeck_coefficient_microvolt_per_K": {"300 K": [626, 428, 229, 38], "600 K": [673, 474, 275, 74], "900 K": [702, 503, 304, 107]}, "seebeck_coefficient_with_scattering_by_density_of_states_microvolt_per_K": {"300 K": [632, 434, 236, 43], "600 K": [680, 482, 282, 73], "900 K": [700, 502, 302, 92]}, "seebeck_coefficient_by_axis_microvolt_per_K": {"a": {"300 K": [606, 408, 217, null], "600 K": [null, null, null, null], "900 K": [null, null, null, null]}, "b": {"300 K": [616, 418, 220, 37], "600 K": [671, 473, 274, 85], "900 K": [717, 519, 322, 146]}, "c": {"300 K": [628, 430, 231, 38], "600 K": [673, 474, 275, 71], "900 K": [698, 499, 300, 98]}}, "conductivity_over_relaxation_time_1e18_per_ohm_m_s": {"300 K": [0.024, 0.23, 2.3, 19], "600 K": [0.021, 0.21, 2.1, 18], "900 K": [0.019, 0.19, 1.9, 16]}, "conductivity_over_relaxation_time_by_axis_1e18_per_ohm_m_s": {"a": {"300 K": [0.00025, 0.0024, 0.022, null], "600 K": [null, null, null, null], "900 K": [null, null, null, null]}, "b": {"300 K": [0.013, 0.13, 1.2, 9.9], "600 K": [0.011, 0.11, 1.1, 9.1], "900 K": [0.01, 0.1, 1.0, 9.4]}, "c": {"300 K": [0.057, 0.57, 5.7, 47], "600 K": [0.052, 0.52, 5.1, 44], "900 K": [0.047, 0.47, 4.6, 39]}}, "undoped_seebeck_coefficient_microvolt_per_K": {"900 K": -107}, "undoped_seebeck_coefficient_with_scattering_by_density_of_states_microvolt_per_K": {"900 K": -9}, "undoped_seebeck_coefficient_by_axis_microvolt_per_K": {"a": {"900 K": -1144}, "b": {"900 K": 202}, "c": {"900 K": -123}}, "undoped_conductivity_over_relaxation_time_1e18_per_ohm_m_s": {"900 K": 2.9e-05}, "undoped_conductivity_over_relaxation_time_by_axis_1e18_per_ohm_m_s": {"a": {"900 K": 2.5e-06}, "b": {"900 K": 1.2e-05}, "c": {"900 K": 7.2e-05}}, "undoped_carriers_of_each_sign_per_cm3": {"900 K": 700000000000000.0}, "fermi_level_below_the_valence_band_top_eV": {"300 K": [-0.14, -0.08, -0.01, 0.13], "600 K": [-0.31, -0.19, -0.07, 0.12], "900 K": [-0.5, -0.32, -0.13, 0.11]}, "conductivity_mass_in_electron_masses": {"300 K": [1.2, 1.2, 1.2, 1.5], "600 K": [1.3, 1.3, 1.4, 1.6], "900 K": [1.5, 1.5, 1.5, 1.7]}, "seebeck_mass_in_electron_masses": {"300 K": [2.8, 2.8, 2.6, 1.3], "600 K": [2.0, 2.0, 1.9, 1.3], "900 K": [1.7, 1.7, 1.6, 1.3]}, "highest_power_factor_over_relaxation_time_1e10_W_per_m_K2_s": {"300 K": 13, "600 K": 19, "900 K": 24}, "doping_at_that_power_factor_per_cm3": {"300 K": 2e+20, "600 K": 3e+20, "900 K": 4e+20}, "seebeck_coefficient_at_that_power_factor_microvolt_per_K": {"300 K": 179, "600 K": 184, "900 K": 184}, "gap_of_these_bands_eV": 2.12}, "ground_state": {"method": "r²SCAN+rVV10", "program": "dft", "energy_above_hull_meV_per_atom": 16, "magnetic_order": "none"}, "notes_on_the_results": {"notes": ["The bands have a gap of 2.12 eV, against a gap of 2.13 eV without spin–orbit coupling.", "The sums count the calculated bands' states within 1.2 eV of the band edges, with BoltzTraP2's limit on the Fermi function's argument (fd._FD_XMAX) set to 60. For the second set, our script finds the mean squared velocity at each energy in bins of 0.005 meV, on up to eight randomly shifted k-meshes.", "BoltzTraP2 interpolated the bands from 396 k-points that symmetry leaves distinct, and misses further points near the edges by about 1 meV. The crystal's lattice planes lie up to 18.3 Å apart, so each k-point near a band edge was put on a line of 16 across the zone, at right angles to those planes. As a check, the sums were repeated with lines of half as many, and with a Fourier series that is smoother from one line to the next, each time with other random shifts. That changes the given tables of Seebeck coefficients and conductivities by 5% or less, with a coefficient's size taken as at least 86 μV/K and at most 500. Any that it changes by over 5%, or doesn't give, is null, as is an axis's coefficient wherever its conductivity is. So is any mass or power factor that rests on one, or itself changes by over 10%, or whose best doping isn't settled.", "The undoped values hang on the gap, and the coefficient above all on the assumption that electrons and holes have the same relaxation time. At 900 K they hold only for a perfect crystal, since a real one's defects can outnumber so few carriers. At 300 and 600 K so few carriers cross the gap that they aren't given.", "The values without an axis are for grains of all orientations side by side. It can conduct under 5% as well along a as it does at best, so the coefficient there is of little use.", "The remaining notes are on the crystal's structure and ground state.", "The crystal's relaxation moved far from the starting structure."]}, "run_times": {"this_property": ["r²SCAN single point (28 atoms, 12 k-points): 16 s on 4 vCPUs (AMD EPYC).", "r²SCAN single point (28 atoms, 60 k-points): 12 s on 16 vCPUs (AMD EPYC).", "r²SCAN single point with band energies, 3 runs (28 atoms, 12 k-points): from 15 s (bands at 32 k-points) to 18 s (bands at 33 k-points) on 16 vCPUs (AMD EPYC), summing to 50 s.", "r²SCAN single point with band energies, 3 runs (28 atoms, 12 k-points): from 20 s (bands at 6 k-points) to 22 s (bands at 5 k-points) on 4 vCPUs (AMD EPYC), summing to 62 s.", "r²SCAN+SOC single point with band energies, 3 runs (28 atoms, 12 k-points): from 42 s (bands at 18 k-points) to 3.2 min (bands at 87 k-points) on 16 vCPUs (Intel Xeon), summing to 5.7 min.", "r²SCAN+SOC single point with band energies, 2 runs (28 atoms, 12 k-points): 6.4 min (bands at 128 k-points) and 7.5 min (bands at 129 k-points) on 16 vCPUs (Intel Xeon).", "BoltzTraP2, band interpolation and Boltzmann transport, 3 runs (28 atoms, 26 bands): from 13 s (210 irreducible k-points) to 29 s (396 irreducible k-points) on 4 vCPUs (Intel Xeon), summing to 61 s.", "Together these used 5.6 vCPU-hours."]}}